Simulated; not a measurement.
{"formula": "LaNiAl3", "space_group": "I4mm", "property": "plasma frequency and Fermi velocity", "method": {"name": "r²SCAN", "program": "The DFT code and BoltzTraP2 26.3.1", "known_error": "In our tests on 28 metals, its plasma frequencies missed the measured ones by 13% in the median and were mostly too high, most of all in the magnets Fe and FeSn, at 1.7 and 2.6 times the measured."}, "notes": ["BoltzTraP2 interpolated the bands from 180 irreducible k-points. The sums over the Fermi surface are at 300 K, without spin–orbit coupling. The plasma frequency is Drude's, unscreened. All electrons are taken to have one mean free path λ, which isn't calculated. Correlations that make electrons heavier are left out."], "caution": "The crystal's structure or ground state is in some doubt; see the notes after the results.", "values": {"plasma_frequency_eV": 4.5, "rms_fermi_velocity_1e5_m_per_s": 5.36, "resistivity_times_mean_free_path_1e-16_ohm_m2": 13.4, "lowest_plasma_frequency_eV": 4.24, "highest_plasma_frequency_eV": 4.63, "resistivity_times_mean_free_path_along_best_axis_1e-16_ohm_m2": 13.0, "resistivity_times_mean_free_path_along_worst_axis_1e-16_ohm_m2": 14.5}, "structure": {"cell": {"a": 4.284, "c": 10.494}, "sites": [["La", "2a", 0, 0, 0], ["Ni", "2a", 0, 0, 0.3623], ["Al", "2a", 0, 0, 0.5893], ["Al", "4b", 0, 0.5, 0.2543]], "relaxed_in": "r²SCAN", "starting_structure": "a calculated one from the Open Quantum Materials Database"}, "ground_state": {"method": "r²SCAN", "program": "dft", "energy_above_hull_meV_per_atom": 46, "magnetic_order": "none"}, "notes_on_the_results": {"notes": ["The plasma frequency is 4.63 eV in the ab plane and 4.24 along c, with a root mean square of 4.50. On their own k-mesh, these sums have 0.52 states per eV and atom at the Fermi level.", "The resistivity times λ is 13.0 × 10⁻¹⁶ Ω m² in the ab plane and 14.5 along c, with a harmonic mean of 13.4.", "The remaining notes are on the crystal's structure and ground state.", "Another structure of this formula, one built by analogy with a form of SmNiAl₃, in space group Pnma, lies 9 meV per atom below the crystal."]}, "run_times": {"this_property": ["r²SCAN single point with band energies, 3 runs (5 atoms, 512 k-points): from 20 s (bands at 89 k-points) to 28 s (bands at 320 k-points) on 4 vCPUs (Intel Xeon), summing to 73 s.", "BoltzTraP2, band interpolation and Boltzmann transport, 2 runs (5 atoms, 3 bands): 7 s (89 irreducible k-points) and 8 s (180 irreducible k-points) on 4 vCPUs (AMD EPYC).", "Together these used 5.9 vCPU-minutes."]}}